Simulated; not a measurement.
{"formula": "Sc2S3", "space_group": "Pnma", "property": "band gap", "method": {"name": "HSE06, without phonons or spin–orbit coupling, but for the values that name the coupling", "program": "dft", "known_error": "In our tests on 150 semiconductors to which it gave 1 to 4 eV, HSE06 missed the measured gap by 0.3 eV on average, and was up to about 1 eV too narrow in ionic ones."}, "notes": ["HSE06's band edges were sought on its k-mesh, at points where the ground state's bands lie at or near their edges, and where its own levels pointed to a narrower gap. So a place that symmetry doesn't fix is usually taken from those bands, and is only rough.", "Coordinates of k are in the reciprocal axes of the conventional cell."], "caution": "The crystal's structure or ground state is in some doubt; see the notes after the results.", "values": {"band_gap_eV": 2.36, "gap_type": "indirect", "valence_top_at": "Γ", "conduction_bottom_at": "zone-boundary point k = (0.5, 0, 0.5)", "least_direct_gap_eV": 2.63, "least_direct_gap_at": "near k = (0.17, 0, 0)", "band_gap_with_spin_orbit_eV": 2.35}, "measured": ["Measured on Sc2S3 (Fddd): band gap 2.8 eV.", "Measured on Sc2S3 (Fddd): band gap 2.53 eV (powder, diffuse reflection spectroscopy)."], "structure": {"cell": {"a": 6.731, "b": 9.556, "c": 6.188}, "sites": [["Sc", "4a", 0, 0, 0], ["Sc", "4c", 0.102, 0.25, 0.4535], ["S", "4c", 0.4383, 0.25, 0.6613], ["S", "8d", 0.182, 0.5839, 0.6751]], "relaxed_in": "r²SCAN", "starting_structure": "a calculated one from the Materials Project"}, "ground_state": {"method": "r²SCAN", "program": "dft", "energy_above_hull_meV_per_atom": 93, "band_gap_eV": 1.73, "magnetic_order": "none"}, "notes_on_the_results": {"notes": ["The gap with spin–orbit coupling is HSE06's, less the 0.01 eV that the coupling takes from the gap in r²SCAN on this structure.", "The remaining notes are on the crystal's structure and ground state.", "The crystal lies 93 meV per atom above another structure of this formula, one from the Materials Project in space group Fddd."]}, "run_times": {"this_property": ["HSE06 single point with band energies (20 atoms, 24 k-points, bands at 6 k-points): 18 s on 16 vCPUs (AMD EPYC).", "r²SCAN+SOC single point with band energies (20 atoms, 24 k-points, with a search for the band edges over many further k-points): 16 s on 16 vCPUs (AMD EPYC).", "Together these used 9.1 vCPU-minutes.", "Of these, the runs added for a study of the band edges with spin–orbit coupling (methods run: r²SCAN+SOC) used 4.3 vCPU-minutes.", "A calculation may also rest on runs that weren't added for it."]}}